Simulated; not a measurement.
{"formula": "SrGeRuO5", "space_group": "C2/c", "property": "dielectric response", "method": {"name": "r²SCAN finite displacements for the vibrations and the Born charges, by forces and Berry phases, and HSE06 perturbation theory for the electronic permittivity, at 0 K, in its magnetic order", "program": "dft", "known_error": "In our tests of this method on magnetic insulators in which HSE06 gave a value, most of them with a U, the electronic permittivity was typically 5% from the measured one (12 crystals, whose mean errors reached 10%), and the static one typically 7% (15, many measured at room temperature, whose mean errors reached 21%), but no tested crystal had a moment on a 4d or 5d metal."}, "notes": ["Perturbation theory here doesn't take r²SCAN with spin, so the electronic permittivity is HSE06's, on the same structure.", "The indices and the reflectance, at normal incidence, hold well below the gap and above the vibrations, and the polarisability is by Clausius and Mossotti's relation. A single permittivity is a mean over directions, and the single index and the reflectance follow from the mean electronic permittivity. The principal indices are listed lowest first, and the birefringence is their spread.", "Tensors have x along a and y in the plane of a and b, and a Born tensor is that of the atom at its site's listed position, with a row for each direction of the field. An element's sites are numbered in the structure's order.", "The listed frequencies are harmonic, at Γ and transverse, with each degenerate set given once. Stability away from Γ wasn't calculated.", "The remaining notes are on the crystal's structure and ground state.", "r²SCAN can choose the wrong magnetic order, or give one to a crystal that really has none."], "caution": "Some of these results are doubtful; see the notes after them.", "structure": {"cell": {"a": 6.83, "b": 9.164, "c": 7.175, "beta": 113.78}, "sites": [["Sr", "4e", 0, 0.3362, 0.25], ["Ge", "4e", 0, 0.6902, 0.25], ["Ru", "4a", 0, 0, 0], ["O", "4e", 0, 0.0543, 0.25], ["O", "8f", 0.1064, 0.2061, 0.6067], ["O", "8f", 0.1878, 0.4298, 0.9231]], "relaxed_in": "r²SCAN", "starting_structure": "a calculated one from the Alexandria database"}, "values": {"static_permittivity": 14.6, "electronic_permittivity": 5.52, "ionic_permittivity": 9.04, "refractive_index": 2.35, "principal_refractive_indices": [2.023, 2.044, 2.881], "birefringence": 0.858, "reflectance_below_the_gap": 0.162, "electronic_polarisability_Å3_per_formula_unit": 14.7, "static_permittivity_tensor": [[12.1, 0, -5.6], [0, 11.6, 0], [-5.6, 0, 20.0]], "electronic_permittivity_tensor": [[4.7, 0, -1.48], [0, 4.18, 0], [-1.48, 0, 7.69]], "born_charges_e": [{"site": "Sr", "mean": 2.57, "tensor": [[2.74, 0, 0.18], [0, 2.67, 0], [0.2, 0, 2.31]]}, {"site": "Ge", "mean": 3.68, "tensor": [[3.24, 0, 1.06], [0, 4.19, 0], [-0.28, 0, 3.61]]}, {"site": "Ru", "mean": 5.88, "tensor": [[4.67, -0.25, -2.62], [0.37, 3.97, 0.19], [-1.92, 1.78, 9.0]]}, {"site": "O1", "mean": -3.63, "tensor": [[-2.12, 0, 2.82], [0, -1.47, 0], [2.87, 0, -7.3]]}, {"site": "O2", "mean": -2.07, "tensor": [[-1.59, 0.13, 0.14], [0.15, -2.71, -0.65], [0.23, -0.69, -1.91]]}, {"site": "O3", "mean": -2.18, "tensor": [[-2.67, -0.86, -0.87], [-0.72, -1.97, -0.45], [-0.66, -0.51, -1.9]]}], "infrared_active_frequencies_cm-1": [92, 152, 155, 174, 179, 229, 243, 247, 273, 279, 311, 315, 350, 357, 381, 382, 429, 473, 487, 620, 676, 703, 719, 773], "permittivity_that_each_adds": [1.34, 0.12, 0.05, 0.18, 0.16, 0.57, 0.01, 1.12, 0.0, 0.18, 0.5, 0.13, 0.02, 0.4, 0.57, 0.0, 0.09, 0.23, 0.22, 2.39, 0.41, 0.31, 0.05, 0.0], "other_optical_frequencies_cm-1": [59, 119, 125, 145, 217, 218, 225, 244, 289, 297, 341, 356, 400, 411, 479, 494, 729, 740, 752, 788, 830], "highest_polar_longitudinal_frequency_cm-1": 867}, "ground_state": {"method": "r²SCAN", "program": "dft", "energy_above_hull_meV_per_atom": 18, "magnetic_order": "antiferromagnetic"}, "notes_on_the_results": {"notes": ["Of the 9.04 that the ions add to the mean permittivity, 2.39 comes from the vibration at 620 cm⁻¹ (kinetic energy 88% O and 11% Ru), 1.34 from that at 92 cm⁻¹ (68% Sr, 19% Ru and 11% O) and 1.12 from that at 247 cm⁻¹ (78% O and 15% Ge). The polar vibrations' mean frequency, weighted by what each adds and taken over inverse squares, is 197 cm⁻¹.", "The lowest optical vibration's kinetic energy is 83% Sr and 12% O, and the highest one's 99% O.", "Where the gap without exact exchange is narrow or closed, as it is here, HSE06's electronic permittivity can be far off.", "Whether it has a gap depends on its magnetic state, since it is a metal in at least one other that was tried.", "The structure's symmetry forbids piezoelectricity.", "For comparison, the crystal was relaxed again and calculated wholly in PBEsol, with a U of 3.5 eV on Ru. Its volume there is 0.7% smaller. Its gap on the k-mesh is then 1.13 eV. That gives a mean electronic permittivity of 6.54 and a static one of 14.9, with the lowest vibration at 54 cm⁻¹. That relaxation, and any run in PBEsol with phonons or Berry phases, count in this record's times, but not in its values.", "The remaining notes are on the crystal's structure and ground state.", "Without a U, the gap in r²SCAN of a compound with moments on an open d shell can be several times too narrow.", "The ground state leaves out spin–orbit coupling, which is strong on Ru, and can change or remove the moments, and with them the order and any gap."]}, "run_times": {"this_property": ["r²SCAN finite-difference Γ-point phonons with their ground state (32 atoms, 96 k-points, spin-polarised): 35 min on 16 vCPUs (Intel Xeon).", "r²SCAN single point with Berry-phase polarisation, 25 runs (32 atoms, 144 k-points, spin-polarised): 43 s to 4.3 min each on 16 vCPUs, summing to 46 min.", "HSE06 single point (32 atoms, 24 k-points, spin-polarised): 1.9 min on 16 vCPUs (Intel Xeon).", "HSE06 DFPT permittivity and Born charges with their ground state (32 atoms, 24 k-points, further k-points of its own for the field's response, spin-polarised): 31 min on 32 vCPUs (AMD EPYC).", "PBEsol+U single point, 2 runs (32 atoms, 24 k-points, spin-polarised): 22 to 23 s each on 4 vCPUs (AMD EPYC).", "PBEsol+U single point (32 atoms, 96 k-points, spin-polarised): 21 s on 16 vCPUs (AMD EPYC).", "PBEsol+U search for the lowest filling of the orbitals (32 atoms, 8 k-points, spin-polarised, light settings): 3.0 min on 4 vCPUs (AMD EPYC).", "PBEsol+U relaxation (32 atoms, 24 k-points, spin-polarised, 6 steps): 19 s on 16 vCPUs (AMD EPYC).", "PBEsol+U single point with band energies, 2 runs (32 atoms, 96 k-points, spin-polarised): 23 s (bands at 15 k-points) and 37 s (bands at 70 k-points) on 16 vCPUs (AMD EPYC).", "PBEsol+U DFPT Γ-point phonons, permittivity and Born charges with their ground state (32 atoms, 60 k-points, further k-points of its own for the field's response, spin-polarised): 10 min on 16 vCPUs (Intel Xeon).", "Together these used 42 vCPU-hours."]}}